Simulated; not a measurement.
{"material": "amorphous Ti₀.₇Mg₀.₃O₁.₇ on In₂AsP", "family": "amorphous insulators on silicon, germanium and other cubic channels", "design": {"channel": "In2AsP", "host": "Ti", "guest": "Mg", "share": 0.3, "nitrogen": 0}, "what": "one periodic stack of amorphous Ti₀.₇Mg₀.₃O₁.₇ and In₂AsP(001), with two interfaces", "formula": "In48Mg17Ti40As20O109P20", "method": "A stack is periodic, with two abrupt interfaces on In₂AsP(001), and has no native oxide, interlayer, hydrogen or fixed charge. Both of the channel's faces end in In. The insulator has just enough extra anions to take the electrons of the faces' cut bonds. The channel is an unstrained, ordered cell of eight atoms, and not a random alloy. The insulator was melted and quenched between the faces by the learned potential PET-MAD, with every mass set to 25 u, under restraints that keep the channel whole, its back bonds free of anions, the anions apart and the film unpolarised. Then r²SCAN relaxed it for up to about eight steps at one k-point, with the channel's inner planes held, and lined up the two sides by the potentials at their atoms. The insulator's edges are medians over 6 cells of the glass alone, which PET-MAD quenched and r²SCAN relaxed. They are from PBE0 with 1/ε∞ of exact exchange, in one snapshot of PET-MAD's zero-point and 300 K vibrations. The channel's edges are HSE06's at r²SCAN's lattice, with the valence edge raised as spin–orbit coupling raises r²SCAN's. The code is our DFT code, but for the channel's lattice and spin–orbit shift and the glass's ε∞, which are VASP's.", "check_against_measurements": {"summary": "This method failed its check, against internal photoemission from one group on 12 channels and photoemission from seven groups on silicon. Between channels, a change in the insulator's conduction edge over the channel's valence edge was 0.68 eV off (root mean square), where 0.5 was allowed and predicting no change gives 0.70. A change of insulator was 0.69 eV off for electrons, against 0.64, and 0.87 for holes, against 0.92. Without silica, both were about twice as far off as predicting no change. Against internal photoemission, the conduction edges of insulators other than silica lay 0.5 eV too low on silicon, on average, and 0.5 eV too high on germanium. Barriers for holes were 0.7 eV too high on average, and Al₂O₃'s and HfO₂'s on silicon 0.9 to 2.3 eV too high. Nine of the alloy channels weren't compared, SiGe among them. The channel's gap, which the barrier for electrons subtracts, is unchecked, as are the density, the permittivity and the bonds.", "properties": {}}, "caveats": ["The potential feels no long-range field, and it sets where the ions near the interface end up, and so the interface's dipole. Melting eight pairs again in r²SCAN moved their mean barriers by up to 0.7 eV, and the standard errors leave that out.", "A stack has a gap if r²SCAN gives it over 0.3 eV at its one k-point. The others are averaged in, and the mean is unsound if they are the majority.", "By our own rule, a cell is partly crystallised if its cations' strongest Bragg peak is over half a perfect crystal's. Glassy ones have 0.15 to 0.4 of it, and some lie between.", "The hybrid's gaps of these glasses can miss those of real films by about 2 eV either way. Silica's is 9.9 eV against a measured 8.9 (Afanas'ev and Stesmans, 2000)."], "this_stack": {"electron_barrier_ev": 1.851, "hole_barrier_ev": 2.392, "r2scan_gap_at_one_k_point_ev": 1.484}, "mean_of_all_stacks": {"electron_barrier_ev": 2.041, "hole_barrier_ev": 2.195, "percent_with_a_gap": 100.0}, "partly_crystallised": false, "strongest_bragg_peak_of_the_cations": 0.184, "mean_atom_of_the_channel_faces": {"bonds_to_insulator_anions": 2.438, "bonds_to_insulator_cations": 0.375, "bonds_along_the_face": 0.0, "share_with_under_four_bonds": 0.0}, "largest_force_left_ev_angstrom": 0.261, "quench_ps": 14.4, "structure_from_learned_potential": {"lattice_angstrom": [[12.012, 0.0, 0.0], [0.0, 12.012, 0.0], [0.0, 0.0, 31.454]], "sites_fractional": [["In", 0.9978, 0.98, 0.4731], ["In", 0.2439, 0.2607, 0.4654], ["In", 0.9865, 0.497, 0.4663], ["In", 0.2635, 0.7782, 0.4716], ["In", 0.5016, 0.0001, 0.485], ["In", 0.7597, 0.2793, 0.4872], ["In", 0.4945, 0.4819, 0.4731], ["In", 0.7689, 0.7599, 0.4908], ["P", 0.1142, 0.3772, 0.4227], ["As", 0.3817, 0.1224, 0.4306], ["P", 0.1252, 0.8736, 0.4232], ["As", 0.3802, 0.6304, 0.4305], ["P", 0.634, 0.3752, 0.4298], ["As", 0.8715, 0.1307, 0.4358], ["P", 0.6357, 0.8769, 0.4391], ["As", 0.8612, 0.6371, 0.4268], ["In", 0.9958, 0.2404, 0.3809], ["In", 0.2498, 0.004, 0.3808], ["In", 0.0015, 0.7465, 0.3797], ["In", 0.2496, 0.5049, 0.3817], ["In", 0.5074, 0.2505, 0.3825], ["In", 0.7471, 0.0026, 0.3855], ["In", 0.5138, 0.7572, 0.3848], ["In", 0.7447, 0.5025, 0.3805], ["P", 0.125, 0.125, 0.3341], ["As", 0.375, 0.375, 0.3341], ["P", 0.125, 0.625, 0.3341], ["As", 0.375, 0.875, 0.3341], ["P", 0.625, 0.125, 0.3341], ["As", 0.875, 0.375, 0.3341], ["P", 0.625, 0.625, 0.3341], ["As", 0.875, 0.875, 0.3341], ["In", 0.004, 0.0, 0.2864], ["In", 0.246, 0.25, 0.2864], ["In", 0.004, 0.5, 0.2864], ["In", 0.246, 0.75, 0.2864], ["In", 0.504, 0.0, 0.2864], ["In", 0.746, 0.25, 0.2864], ["In", 0.504, 0.5, 0.2864], ["In", 0.746, 0.75, 0.2864], ["P", 0.125, 0.375, 0.2387], ["As", 0.375, 0.125, 0.2387], ["P", 0.125, 0.875, 0.2387], ["As", 0.375, 0.625, 0.2387], ["P", 0.625, 0.375, 0.2387], ["As", 0.875, 0.125, 0.2387], ["P", 0.625, 0.875, 0.2387], ["As", 0.875, 0.625, 0.2387], ["In", 0.004, 0.25, 0.1909], ["In", 0.246, 0.0, 0.1909], ["In", 0.004, 0.75, 0.1909], ["In", 0.246, 0.5, 0.1909], ["In", 0.504, 0.25, 0.1909], ["In", 0.746, 0.0, 0.1909], ["In", 0.504, 0.75, 0.1909], ["In", 0.746, 0.5, 0.1909], ["P", 0.125, 0.125, 0.1432], ["As", 0.375, 0.375, 0.1432], ["P", 0.125, 0.625, 0.1432], ["As", 0.375, 0.875, 0.1432], ["P", 0.625, 0.125, 0.1432], ["As", 0.875, 0.375, 0.1432], ["P", 0.625, 0.625, 0.1432], ["As", 0.875, 0.875, 0.1432], ["In", 0.0047, 0.9995, 0.0949], ["In", 0.2407, 0.257, 0.0984], ["In", 0.0032, 0.5011, 0.0968], ["In", 0.255, 0.7489, 0.0913], ["In", 0.5105, 0.9948, 0.0954], ["In", 0.7441, 0.2537, 0.094], ["In", 0.5002, 0.5101, 0.0949], ["In", 0.7512, 0.7463, 0.0941], ["P", 0.1346, 0.3905, 0.0507], ["As", 0.3871, 0.1442, 0.0567], ["P", 0.1357, 0.8889, 0.0439], ["As", 0.3997, 0.6411, 0.0397], ["P", 0.6333, 0.3977, 0.0468], ["As", 0.8783, 0.127, 0.0469], ["P", 0.6506, 0.89, 0.0479], ["As", 0.8938, 0.6312, 0.0456], ["In", 0.0217, 0.2517, 0.0075], ["In", 0.2571, 0.0357, 0.006], ["In", 0.0303, 0.7584, 0.994], ["In", 0.2592, 0.5133, 0.9967], ["In", 0.4873, 0.2904, 0.0067], ["In", 0.7791, 0.0084, 0.9862], ["In", 0.5624, 0.7736, 0.9911], ["In", 0.7568, 0.5204, 0.996], ["O", 0.0934, 0.9143, 0.6723], ["O", 0.9161, 0.5175, 0.6768], ["O", 0.7187, 0.5502, 0.6064], ["O", 0.8393, 0.1281, 0.5491], ["Ti", 0.2681, 0.5677, 0.8348], ["Ti", 0.1809, 0.1272, 0.5498], ["O", 0.4264, 0.8572, 0.5922], ["Ti", 0.4566, 0.6853, 0.897], ["Mg", 0.6942, 0.1423, 0.6454], ["O", 0.3411, 0.3988, 0.4833], ["O", 0.9541, 0.694, 0.5858], ["O", 0.3917, 0.0124, 0.9679], ["O", 0.7453, 0.441, 0.9369], ["O", 0.3201, 0.1329, 0.6291], ["Ti", 0.5107, 0.074, 0.9429], ["Mg", 0.7936, 0.2685, 0.9284], ["Ti", 0.2204, 0.4846, 0.7483], ["O", 0.7531, 0.7777, 0.8059], ["O", 0.4917, 0.0559, 0.8848], ["O", 0.0384, 0.1422, 0.7415], ["Ti", 0.5613, 0.0345, 0.8252], ["Ti", 0.0386, 0.3079, 0.7381], ["Ti", 0.6144, 0.81, 0.7891], ["Ti", 0.3984, 0.7734, 0.6416], ["Mg", 0.7499, 0.0018, 0.7379], ["Ti", 0.4377, 0.1335, 0.5868], ["Ti", 0.3458, 0.3883, 0.5432], ["Ti", 0.678, 0.7581, 0.68], ["Ti", 0.1052, 0.0129, 0.7225], ["O", 0.7909, 0.8691, 0.8994], ["Ti", 0.871, 0.6874, 0.8123], ["Mg", 0.1521, 0.3013, 0.8319], ["O", 0.3921, 0.2278, 0.7059], ["O", 0.3384, 0.7695, 0.8737], ["O", 0.5931, 0.6188, 0.8832], ["Mg", 0.304, 0.1841, 0.7615], ["O", 0.9902, 0.0399, 0.8525], ["Mg", 0.5678, 0.5512, 0.8243], ["O", 0.961, 0.6842, 0.9387], ["O", 0.7011, 0.0006, 0.6047], ["O", 0.3987, 0.7698, 0.7032], ["O", 0.5331, 0.4226, 0.6437], ["O", 0.5699, 0.81, 0.6431], ["Ti", 0.5936, 0.8946, 0.5904], ["O", 0.3413, 0.0797, 0.5479], ["O", 0.066, 0.4644, 0.7491], ["Ti", 0.7271, 0.2931, 0.7257], ["O", 0.1765, 0.7941, 0.5313], ["Ti", 0.071, 0.8121, 0.783], ["Ti", 0.2223, 0.7104, 0.9213], ["O", 0.5498, 0.8609, 0.8408], ["Mg", 0.2155, 0.2652, 0.6706], ["Ti", 0.2442, 0.2805, 0.9423], ["O", 0.9388, 0.9726, 0.6135], ["O", 0.942, 0.3218, 0.9539], ["Ti", 0.3499, 0.9014, 0.7319], ["O", 0.3786, 0.8827, 0.4979], ["O", 0.9736, 0.4602, 0.8737], ["O", 0.2758, 0.202, 0.8219], ["Ti", 0.9835, 0.5879, 0.6297], ["O", 0.543, 0.0164, 0.5532], ["O", 0.1236, 0.5575, 0.6263], ["O", 0.7476, 0.3685, 0.6685], ["Ti", 0.9751, 0.1051, 0.7992], ["Mg", 0.5707, 0.3685, 0.5799], ["O", 0.3838, 0.8262, 0.7813], ["O", 0.2212, 0.4387, 0.8119], ["Ti", 0.7289, 0.1917, 0.824], ["Ti", 0.4506, 0.3782, 0.6961], ["O", 0.3664, 0.6295, 0.9357], ["O", 0.6258, 0.973, 0.779], ["O", 0.2287, 0.2697, 0.5328], ["Mg", 0.3047, 0.9006, 0.5527], ["O", 0.1323, 0.2796, 0.8935], ["O", 0.8309, 0.1111, 0.9382], ["O", 0.5256, 0.0873, 0.642], ["O", 0.0548, 0.322, 0.6742], ["O", 0.6771, 0.8344, 0.7274], ["O", 0.7074, 0.3786, 0.5444], ["O", 0.6444, 0.1448, 0.5014], ["O", 0.1406, 0.832, 0.9199], ["Ti", 0.4167, 0.087, 0.6785], ["Mg", 0.6279, 0.8985, 0.8954], ["O", 0.0529, 0.6134, 0.5074], ["Ti", 0.333, 0.8849, 0.8329], ["Ti", 0.0353, 0.7358, 0.5358], ["O", 0.8632, 0.2105, 0.6349], ["O", 0.401, 0.0249, 0.8147], ["Ti", 0.2019, 0.0002, 0.6399], ["O", 0.1874, 0.8596, 0.821], ["Mg", 0.0024, 0.627, 0.8822], ["O", 0.2612, 0.6226, 0.7808], ["O", 0.1759, 0.8188, 0.7359], ["O", 0.2585, 0.0002, 0.874], ["O", 0.6267, 0.9779, 0.9528], ["O", 0.8723, 0.8566, 0.9794], ["O", 0.6559, 0.6109, 0.6918], ["O", 0.8909, 0.3264, 0.7206], ["Ti", 0.8284, 0.7615, 0.9362], ["O", 0.2444, 0.0294, 0.7445], ["O", 0.003, 0.7507, 0.8356], ["O", 0.676, 0.8082, 0.5556], ["O", 0.9333, 0.8342, 0.5071], ["O", 0.6285, 0.2104, 0.5908], ["O", 0.1712, 0.178, 0.9771], ["O", 0.701, 0.0516, 0.8555], ["O", 0.1691, 0.6128, 0.8794], ["Mg", 0.4078, 0.6576, 0.7501], ["O", 0.3861, 0.4797, 0.7326], ["O", 0.412, 0.5604, 0.8475], ["O", 0.4577, 0.0039, 0.7255], ["O", 0.8311, 0.0985, 0.7882], ["O", 0.9643, 0.7206, 0.7589], ["Mg", 0.8523, 0.4022, 0.8257], ["O", 0.5777, 0.1844, 0.8138], ["O", 0.1504, 0.1107, 0.675], ["O", 0.0089, 0.7195, 0.6693], ["O", 0.3286, 0.9483, 0.6682], ["O", 0.208, 0.594, 0.7012], ["O", 0.8663, 0.5474, 0.7918], ["Ti", 0.9133, 0.3584, 0.6573], ["Ti", 0.2777, 0.5297, 0.6319], ["Ti", 0.6657, 0.4939, 0.6552], ["O", 0.9187, 0.4492, 0.6016], ["O", 0.2048, 0.3142, 0.7378], ["O", 0.4268, 0.2794, 0.5748], ["Mg", 0.7783, 0.7035, 0.5868], ["O", 0.4005, 0.6247, 0.6338], ["O", 0.7019, 0.4677, 0.8454], ["Ti", 0.9292, 0.875, 0.6581], ["Mg", 0.1079, 0.9312, 0.8717], ["O", 0.794, 0.6161, 0.5308], ["Ti", 0.9296, 0.1182, 0.5962], ["O", 0.8326, 0.6449, 0.8741], ["O", 0.7117, 0.6734, 0.9607], ["Ti", 0.6845, 0.1074, 0.556], ["O", 0.5516, 0.67, 0.7814], ["O", 0.1574, 0.427, 0.9488], ["O", 0.067, 0.1715, 0.5859], ["O", 0.4855, 0.4611, 0.5383], ["O", 0.2384, 0.7679, 0.6383], ["O", 0.5693, 0.2063, 0.9596], ["Ti", 0.3436, 0.1157, 0.8624], ["O", 0.8041, 0.2633, 0.8648], ["O", 0.3455, 0.21, 0.9111], ["O", 0.5832, 0.3594, 0.7225], ["O", 0.8009, 0.7778, 0.6453], ["O", 0.7098, 0.1515, 0.7086], ["Ti", 0.8176, 0.4751, 0.5533], ["O", 0.8767, 0.9512, 0.6997], ["O", 0.0225, 0.9553, 0.773], ["O", 0.3459, 0.3606, 0.9775], ["O", 0.174, 0.6599, 0.9742], ["Ti", 0.0386, 0.3836, 0.9159], ["Mg", 0.942, 0.566, 0.7357], ["Ti", 0.723, 0.5446, 0.8922], ["O", 0.1194, 0.0784, 0.5027], ["O", 0.1846, 0.9838, 0.5842], ["Ti", 0.1558, 0.735, 0.6845], ["O", 0.7534, 0.3081, 0.7829], ["O", 0.8892, 0.4016, 0.5067], ["O", 0.0107, 0.2659, 0.8012], ["Mg", 0.844, 0.0258, 0.8861], ["O", 0.3077, 0.3987, 0.6574], ["O", 0.5231, 0.7942, 0.9285], ["O", 0.279, 0.4892, 0.5763]]}, "structure_after_r2scan": {"lattice_angstrom": [[12.012, 0.0, 0.0], [0.0, 12.012, 0.0], [0.0, 0.0, 31.454]], "sites_fractional": [["In", 0.9862, 0.9661, 0.4763], ["In", 0.2375, 0.246, 0.4651], ["In", 0.9841, 0.4902, 0.4628], ["In", 0.254, 0.7689, 0.4716], ["In", 0.4966, 0.985, 0.4856], ["In", 0.744, 0.2533, 0.4821], ["In", 0.4903, 0.4747, 0.4727], ["In", 0.7585, 0.7442, 0.4927], ["P", 0.1146, 0.3695, 0.422], ["As", 0.3789, 0.1113, 0.4313], ["P", 0.1181, 0.8704, 0.4244], ["As", 0.3753, 0.6241, 0.4312], ["P", 0.6271, 0.3668, 0.4283], ["As", 0.8704, 0.1186, 0.4353], ["P", 0.6315, 0.8665, 0.4393], ["As", 0.8561, 0.6328, 0.4267], ["In", 0.9917, 0.236, 0.3806], ["In", 0.2447, 0.9988, 0.3812], ["In", 0.9972, 0.7428, 0.3799], ["In", 0.247, 0.5008, 0.3814], ["In", 0.4996, 0.2438, 0.3822], ["In", 0.742, 0.9951, 0.3855], ["In", 0.5091, 0.7521, 0.3849], ["In", 0.7407, 0.4972, 0.3805], ["P", 0.125, 0.125, 0.3341], ["As", 0.375, 0.375, 0.3341], ["P", 0.125, 0.625, 0.3341], ["As", 0.375, 0.875, 0.3341], ["P", 0.625, 0.125, 0.3341], ["As", 0.875, 0.375, 0.3341], ["P", 0.625, 0.625, 0.3341], ["As", 0.875, 0.875, 0.3341], ["In", 0.004, 0.0, 0.2864], ["In", 0.246, 0.25, 0.2864], ["In", 0.004, 0.5, 0.2864], ["In", 0.246, 0.75, 0.2864], ["In", 0.504, 0.0, 0.2864], ["In", 0.746, 0.25, 0.2864], ["In", 0.504, 0.5, 0.2864], ["In", 0.746, 0.75, 0.2864], ["P", 0.125, 0.375, 0.2387], ["As", 0.375, 0.125, 0.2387], ["P", 0.125, 0.875, 0.2387], ["As", 0.375, 0.625, 0.2387], ["P", 0.625, 0.375, 0.2387], ["As", 0.875, 0.125, 0.2387], ["P", 0.625, 0.875, 0.2387], ["As", 0.875, 0.625, 0.2387], ["In", 0.004, 0.25, 0.1909], ["In", 0.246, 0.0, 0.1909], ["In", 0.004, 0.75, 0.1909], ["In", 0.246, 0.5, 0.1909], ["In", 0.504, 0.25, 0.1909], ["In", 0.746, 0.0, 0.1909], ["In", 0.504, 0.75, 0.1909], ["In", 0.746, 0.5, 0.1909], ["P", 0.125, 0.125, 0.1432], ["As", 0.375, 0.375, 0.1432], ["P", 0.125, 0.625, 0.1432], ["As", 0.375, 0.875, 0.1432], ["P", 0.625, 0.125, 0.1432], ["As", 0.875, 0.375, 0.1432], ["P", 0.625, 0.625, 0.1432], ["As", 0.875, 0.875, 0.1432], ["In", 0.0028, 0.9997, 0.0951], ["In", 0.2381, 0.2587, 0.0984], ["In", 0.0033, 0.5011, 0.0963], ["In", 0.2521, 0.7473, 0.0918], ["In", 0.5084, 0.9965, 0.0964], ["In", 0.7447, 0.252, 0.0945], ["In", 0.4989, 0.5096, 0.0947], ["In", 0.751, 0.7456, 0.0941], ["P", 0.1326, 0.3889, 0.0494], ["As", 0.3791, 0.138, 0.0576], ["P", 0.1263, 0.88, 0.0447], ["As", 0.3904, 0.6356, 0.0399], ["P", 0.6254, 0.3876, 0.0467], ["As", 0.8726, 0.123, 0.0467], ["P", 0.6426, 0.8876, 0.0494], ["As", 0.886, 0.6242, 0.0453], ["In", 0.0187, 0.2469, 0.0086], ["In", 0.2502, 0.024, 0.0087], ["In", 0.0181, 0.7498, 0.9935], ["In", 0.2569, 0.5023, 0.9931], ["In", 0.4798, 0.2767, 0.0068], ["In", 0.7594, 0.0, 0.9897], ["In", 0.5436, 0.7702, 0.9948], ["In", 0.7445, 0.512, 0.997], ["O", 0.0449, 0.8755, 0.6814], ["O", 0.9051, 0.478, 0.6736], ["O", 0.6685, 0.4993, 0.6059], ["O", 0.8372, 0.0987, 0.555], ["Ti", 0.2453, 0.548, 0.8397], ["Ti", 0.1726, 0.114, 0.5547], ["O", 0.4015, 0.8358, 0.5934], ["Ti", 0.4366, 0.6571, 0.9011], ["Mg", 0.6775, 0.11, 0.6472], ["O", 0.3423, 0.3799, 0.4813], ["O", 0.9472, 0.6821, 0.5865], ["O", 0.3802, 0.9775, 0.9711], ["O", 0.7369, 0.426, 0.938], ["O", 0.3147, 0.1367, 0.628], ["Ti", 0.4944, 0.0468, 0.9455], ["Mg", 0.7892, 0.2508, 0.9282], ["Ti", 0.1956, 0.4626, 0.7548], ["O", 0.736, 0.7446, 0.8022], ["O", 0.4789, 0.0216, 0.8872], ["O", 0.0131, 0.1075, 0.741], ["Ti", 0.5474, 0.0023, 0.8267], ["Ti", 0.0339, 0.2726, 0.7415], ["Ti", 0.5938, 0.7768, 0.7893], ["Ti", 0.3715, 0.7552, 0.6431], ["Mg", 0.7238, 0.9834, 0.7394], ["Ti", 0.4277, 0.116, 0.587], ["Ti", 0.3481, 0.3673, 0.5401], ["Ti", 0.648, 0.726, 0.68], ["Ti", 0.0893, 0.984, 0.7252], ["O", 0.768, 0.8407, 0.9005], ["Ti", 0.8532, 0.6537, 0.8096], ["Mg", 0.1437, 0.2693, 0.8301], ["O", 0.3741, 0.2011, 0.7092], ["O", 0.3192, 0.7441, 0.8769], ["O", 0.5747, 0.5925, 0.8865], ["Mg", 0.2973, 0.1532, 0.7642], ["O", 0.9673, 0.0115, 0.8539], ["Mg", 0.5411, 0.5231, 0.8275], ["O", 0.9326, 0.6664, 0.9395], ["O", 0.6841, 0.9707, 0.6061], ["O", 0.3778, 0.747, 0.7042], ["O", 0.49, 0.3912, 0.6448], ["O", 0.5425, 0.7798, 0.6425], ["Ti", 0.5712, 0.8702, 0.5907], ["O", 0.3263, 0.0593, 0.5499], ["O", 0.0422, 0.4284, 0.7517], ["Ti", 0.6939, 0.2703, 0.7272], ["O", 0.1658, 0.7822, 0.531], ["Ti", 0.0535, 0.7849, 0.7865], ["Ti", 0.2009, 0.6961, 0.9229], ["O", 0.5327, 0.8318, 0.8423], ["Mg", 0.1741, 0.2176, 0.6513], ["Ti", 0.2396, 0.2629, 0.9423], ["O", 0.931, 0.9481, 0.6172], ["O", 0.9386, 0.2997, 0.952], ["Ti", 0.3321, 0.8797, 0.7328], ["O", 0.3693, 0.872, 0.4983], ["O", 0.9608, 0.4356, 0.8729], ["O", 0.2762, 0.1796, 0.825], ["Ti", 0.9663, 0.563, 0.6258], ["O", 0.5295, 0.9968, 0.5546], ["O", 0.111, 0.5374, 0.6271], ["O", 0.7229, 0.3382, 0.6702], ["Ti", 0.9525, 0.0732, 0.8002], ["Mg", 0.574, 0.3531, 0.5768], ["O", 0.3641, 0.8028, 0.7826], ["O", 0.1975, 0.4192, 0.8171], ["Ti", 0.7084, 0.1663, 0.8253], ["Ti", 0.4128, 0.3496, 0.6967], ["O", 0.3419, 0.6008, 0.9385], ["O", 0.6086, 0.9409, 0.78], ["O", 0.2233, 0.2498, 0.5319], ["Mg", 0.2904, 0.8895, 0.5523], ["O", 0.1302, 0.2551, 0.8929], ["O", 0.8092, 0.0913, 0.9385], ["O", 0.5067, 0.0595, 0.6417], ["O", 0.0386, 0.2813, 0.6797], ["O", 0.6314, 0.7945, 0.7285], ["O", 0.7014, 0.3455, 0.5377], ["O", 0.6422, 0.1139, 0.503], ["O", 0.1155, 0.8165, 0.9238], ["Ti", 0.3922, 0.066, 0.6764], ["Mg", 0.6046, 0.8682, 0.8979], ["O", 0.0394, 0.6012, 0.5083], ["Ti", 0.3163, 0.8602, 0.8352], ["Ti", 0.0242, 0.7235, 0.5368], ["O", 0.8508, 0.1775, 0.6391], ["O", 0.3863, 0.9959, 0.8172], ["Ti", 0.1636, 0.9291, 0.6421], ["O", 0.1689, 0.835, 0.8243], ["Mg", 0.9768, 0.6047, 0.884], ["O", 0.2388, 0.6016, 0.7857], ["O", 0.1613, 0.7999, 0.7388], ["O", 0.2437, 0.9763, 0.876], ["O", 0.6099, 0.9486, 0.9547], ["O", 0.8632, 0.8534, 0.9809], ["O", 0.6235, 0.5798, 0.6905], ["O", 0.8664, 0.2915, 0.7241], ["Ti", 0.8082, 0.7522, 0.9434], ["O", 0.2265, 0.0057, 0.7484], ["O", 0.9822, 0.7212, 0.8358], ["O", 0.6494, 0.7806, 0.5561], ["O", 0.9206, 0.8207, 0.5085], ["O", 0.6267, 0.1874, 0.593], ["O", 0.1668, 0.1681, 0.9791], ["O", 0.6861, 0.0256, 0.8558], ["O", 0.1444, 0.5973, 0.8826], ["Mg", 0.3808, 0.64, 0.7532], ["O", 0.3472, 0.4541, 0.7334], ["O", 0.3889, 0.5345, 0.8521], ["O", 0.4349, 0.9858, 0.7256], ["O", 0.8082, 0.0741, 0.7882], ["O", 0.959, 0.6891, 0.7581], ["Mg", 0.8285, 0.3793, 0.8241], ["O", 0.5568, 0.1538, 0.8157], ["O", 0.136, 0.0587, 0.6734], ["O", 0.9727, 0.6855, 0.6706], ["O", 0.3088, 0.9275, 0.6673], ["O", 0.1607, 0.5759, 0.711], ["O", 0.8443, 0.5173, 0.7863], ["Ti", 0.8897, 0.3215, 0.6687], ["Ti", 0.2564, 0.4916, 0.6281], ["Ti", 0.6256, 0.455, 0.6576], ["O", 0.8997, 0.452, 0.5919], ["O", 0.185, 0.2806, 0.7515], ["O", 0.4335, 0.2568, 0.5672], ["Mg", 0.7317, 0.6565, 0.5873], ["O", 0.3573, 0.6076, 0.6345], ["O", 0.6758, 0.4376, 0.8456], ["Ti", 0.8924, 0.8395, 0.6574], ["Mg", 0.092, 0.9137, 0.8742], ["O", 0.7702, 0.594, 0.5303], ["Ti", 0.9284, 0.0952, 0.6013], ["O", 0.8141, 0.6081, 0.8678], ["O", 0.6913, 0.6689, 0.9687], ["Ti", 0.6804, 0.0822, 0.5587], ["O", 0.5242, 0.6391, 0.7845], ["O", 0.1512, 0.4081, 0.9469], ["O", 0.0693, 0.1643, 0.5961], ["O", 0.4807, 0.4503, 0.5379], ["O", 0.2006, 0.7646, 0.6446], ["O", 0.5567, 0.176, 0.9634], ["Ti", 0.335, 0.0897, 0.8657], ["O", 0.7854, 0.2419, 0.8647], ["O", 0.3417, 0.1766, 0.9159], ["O", 0.5545, 0.3439, 0.7213], ["O", 0.7696, 0.7351, 0.6426], ["O", 0.6794, 0.1283, 0.7102], ["Ti", 0.8105, 0.4493, 0.544], ["O", 0.8184, 0.9089, 0.6957], ["O", 0.9983, 0.9245, 0.7748], ["O", 0.3429, 0.3481, 0.9749], ["O", 0.155, 0.6444, 0.9751], ["Ti", 0.0343, 0.3607, 0.9136], ["Mg", 0.9335, 0.5393, 0.7319], ["Ti", 0.7059, 0.5171, 0.891], ["O", 0.0974, 0.0599, 0.512], ["O", 0.1691, 0.9625, 0.588], ["Ti", 0.1165, 0.7107, 0.6907], ["O", 0.7251, 0.2836, 0.7838], ["O", 0.883, 0.3865, 0.4986], ["O", 0.9975, 0.2274, 0.8035], ["Mg", 0.8232, 0.9971, 0.8887], ["O", 0.2706, 0.3628, 0.6582], ["O", 0.4998, 0.7677, 0.9314], ["O", 0.2648, 0.4567, 0.5732]]}, "definitions": "The barrier for holes is the channel's valence edge less the insulator's, and that for electrons is the insulator's conduction edge less the channel's. By our own rule, the glass's valence edge passes over one filled level for every 20 anions, which in oxides usually puts it 0.2 to 0.7 eV under the highest, and with nitrogen can put it further. Its conduction edge passes over up to as many empty levels that are spread over fewer than ten atoms.", "run_times": ["r²SCAN and HSE06 on the channel's crystal in our DFT code (8 atoms): 118 s on 16 vCPUs (AMD EPYC).", "melt, quench and vibrations of the glass with PET-MAD, 6 runs (108 atoms): 1,388 to 2,891 s each on 4 vCPUs (AMD EPYC, Intel Xeon).", "r²SCAN relaxation of the glass in our DFT code, 6 runs (108 atoms): 123 to 564 s each on 16 vCPUs (AMD EPYC).", "levels of the glass in our DFT code, once with HSE06 and twice with dielectric-dependent PBE0, 6 runs (108 atoms): 455 to 733 s each on 16 vCPUs (AMD EPYC, Intel Xeon).", "melt and quench of the insulator on the channel with PET-MAD, 10 runs (254 atoms): 602 to 1,450 s each on 16 vCPUs (AMD EPYC, Intel Xeon).", "r²SCAN relaxation of the stack in our DFT code, 10 runs (254 atoms): 423 to 854 s each on 16 vCPUs (AMD EPYC, Intel Xeon)."]}